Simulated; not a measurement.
{"formula": "LaMgRu", "space_group": "P-62m", "property": "relaxed structure and formation energy", "method": {"name": "r²SCAN", "program": "dft", "known_error": "On alloys and other crystals with few anions or none in our tests, it missed measured formation enthalpies by 0.05 eV per atom and volumes by 1.5% on average. Its competing phases and elements may have used any of our builds. Put on one zero, their energies agreed within 0.13 meV per atom in nine of ten, but about one magnetic run in fifty ended in another state."}, "notes": ["A learned potential took the relaxation's first steps, and DFT finished it. No distortion of lower symmetry was looked for, except any that an order of spins or orbitals brings, so the crystal may be unstable against one.", "The hull is built from a list of measured and predicted phases of these elements, in the same method. Most of those were relaxed by a learned potential and then loosely by DFT, which in a few left the potential's cell as it was.", "In our tests the cohesive energies of 22 transition metals missed by 0.4 eV per atom on average, and a compound carries its elements' errors in proportion.", "The states at the Fermi level are averaged over about 0.1 eV.", "A label such as Ru1 counts that element's sites, in the structure's order.", "The formation energy is relative to double hcp La, hcp Mg and hcp Ru."], "structure": {"cell": {"a": 7.298, "c": 4.293}, "sites": [["La", "3f", 0.4174, 0, 0], ["Mg", "3g", 0.7635, 0, 0.5], ["Ru", "1a", 0, 0, 0], ["Ru", "2d", "1/3", "2/3", 0.5]], "relaxed_in": "r²SCAN", "before_relaxation": {"source": "a calculated one from the Alexandria database", "space_group": "P-62m", "cell": {"a": 7.321, "c": 4.309}, "sites": [["La", "3f", 0.418, 0, 0], ["Mg", "3g", 0.7627, 0, 0.5], ["Ru", "1a", 0, 0, 0], ["Ru", "2d", "1/3", "2/3", 0.5]]}}, "values": {"formation_energy_eV_per_atom": -0.16, "energy_above_hull_meV_per_atom": 80, "cohesive_energy_eV_per_atom": 4.14, "band_gap_eV": 0.0, "states_at_fermi_level_per_eV_per_atom": 0.68, "unenhanced_sommerfeld_coefficient_mJ_per_K2_per_mol_of_atoms": 1.59, "density_g_per_cm3": 6.65, "volume_Å3_per_atom": 22.0, "magnetic_order": "none", "dimensions_of_bonding": 3, "is_polar": false, "nearest_neighbours_Å": {"Mg–Ru": 2.75, "La–Ru": 3.05}, "neighbours": {"La": "5 Ru (1 at 3.05 and 4 at 3.07 Å), 6 Mg (2 at 3.31 and 4 at 3.41 Å) and 4 La at 3.80 Å", "Mg": "4 Ru (2 at 2.75 and 2 at 2.85 Å), 2 Mg at 2.99 Å and 6 La (2 at 3.31 and 4 at 3.41 Å)", "Ru1": "6 Mg at 2.75 Å and 3 La at 3.05 Å", "Ru2": "3 Mg at 2.85 Å and 6 La at 3.07 Å"}, "lowest_mixture_of_other_formulas": [{"formula": "La5Mg2Ru3", "space_group": "I2_13", "share_of_atoms": 0.667, "formation_energy_eV_per_atom": -0.284, "structure_is_by_analogy": true}, {"formula": "Mg3Ru2", "space_group": "P4_132", "share_of_atoms": 0.333, "formation_energy_eV_per_atom": -0.138, "structure_is_from": "the Materials Project"}], "energy_above_that_mixture_meV_per_atom": 75}, "notes_on_the_results": {"notes": ["The crystal lies 80 meV per atom above another structure of this formula, one from OQMD in space group Cmce. That structure has a formation energy of −0.239 eV per atom and 24.1 Å³ per atom, and is listed with 12 atoms in its primitive cell. On its own mesh of k-points, that structure's gap is zero in r²SCAN.", "No lower state came from starting with parallel or opposed spins."]}, "run_times": {"relaxation_and_ground_state": ["The learned potential PET-MAD, first guess at the structure, which DFT may not use (9 atoms): 11 s on 4 vCPUs (Intel Xeon).", "r²SCAN single point, 9 runs (9 atoms): from 14 s (200 k-points, light settings) to 62 s (200 k-points, spin-polarised, light settings) on 4 vCPUs (Intel Xeon), summing to 4.7 min.", "r²SCAN single point, 3 runs (18 atoms, spin-polarised, light settings): from 10 s (100 k-points) to 36 s (144 k-points) on 16 vCPUs, summing to 64 s.", "r²SCAN relaxation (9 atoms, 225 k-points, 4 steps): 62 s on 4 vCPUs (Intel Xeon).", "r²SCAN single point with band energies (9 atoms, 324 k-points, bands at 116 k-points): 8 s on 16 vCPUs (AMD EPYC).", "Together these used 43 vCPU-minutes."]}}